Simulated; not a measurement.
{"material": "amorphous Zr₅₅Ta₃₁Nb₇Ti₇ oxide", "nominal_atomic_percent": {"Nb": 2.19, "O": 68.65, "Ta": 9.72, "Ti": 2.19, "Zr": 17.24}, "how_its_cells_were_made": "The learned potential PET-MAD-S 1.6 cooled 6 melts of about 100 atoms (starting temperature 3700 to 4400 K) at 81 to 98 K/ps, with its pressure corrected to DFT's, to 45% of their starting temperature, and then to 300 K in a few ps. VASP, in r²SCAN+rVV10 without spin, then relaxed each glass's atoms and volume at 0 K. Springs kept the hot anions from pairing. So fast a quench leaves more disorder than a real glass has, and the composition may really crystallise or unmix.", "cell": "Number 1 of 6. One cell's values scatter about the glass's.", "atoms_in_the_cell": {"Nb": 2, "O": 68, "Ta": 10, "Ti": 2, "Zr": 17}, "structure": {"method": "A learned potential's quench, last relaxed in r²SCAN+rVV10 by our DFT code.", "cubic_cell_side_angstrom": 10.933, "positions_angstrom": {"Nb": [[5.87, 0.69, 4.08], [6.1, 7.22, 3.23]], "O": [[0.48, 9.73, 3.05], [10.21, 6.98, 3.15], [10.5, 4.85, 8.47], [10.62, 2.5, 10.38], [8.91, 4.84, 0.2], [0.86, 8.2, 10.35], [6.12, 2.33, 4.82], [5.3, 0.66, 10.41], [2.69, 8.55, 4.41], [10.26, 10.24, 7.1], [3.86, 0.96, 3.99], [5.89, 7.4, 5.17], [1.76, 5.84, 4.06], [2.06, 2.93, 9.66], [5.23, 5.39, 3.88], [1.76, 9.19, 8.06], [2.98, 5.11, 8.95], [7.43, 3.14, 2.0], [9.73, 7.19, 0.68], [10.47, 7.86, 8.04], [0.31, 10.7, 0.16], [3.43, 9.77, 1.99], [0.46, 8.11, 5.49], [0.8, 5.37, 10.78], [10.33, 1.27, 4.92], [9.37, 9.27, 9.95], [10.76, 4.47, 5.49], [1.79, 6.26, 6.73], [4.5, 3.3, 10.25], [0.79, 0.95, 8.46], [5.94, 5.67, 10.27], [1.68, 10.91, 5.61], [2.76, 0.07, 10.19], [4.11, 1.52, 8.14], [3.5, 6.2, 0.21], [5.91, 10.3, 5.31], [7.85, 4.27, 8.04], [2.32, 3.34, 1.24], [7.69, 0.42, 3.42], [6.1, 10.0, 8.57], [2.0, 1.09, 2.18], [6.8, 8.88, 2.9], [7.85, 0.95, 0.61], [5.02, 4.65, 7.7], [6.17, 7.39, 8.29], [10.12, 4.29, 2.24], [8.98, 6.52, 6.03], [1.74, 3.34, 7.21], [6.83, 4.86, 5.7], [4.71, 7.4, 2.09], [6.75, 9.07, 0.19], [1.59, 3.17, 4.24], [8.6, 3.57, 4.53], [7.93, 8.88, 7.22], [3.65, 4.41, 5.5], [4.16, 7.12, 6.92], [5.66, 0.45, 2.06], [4.94, 3.08, 2.35], [8.41, 6.67, 9.4], [1.54, 7.76, 1.86], [10.1, 2.46, 7.22], [4.05, 8.5, 9.86], [9.15, 9.32, 4.82], [4.02, 9.73, 7.2], [7.31, 3.09, 10.37], [10.04, 1.69, 2.34], [7.54, 5.96, 2.68], [9.06, 9.78, 1.84]], "Ta": [[5.11, 5.57, 5.94], [1.74, 4.71, 5.79], [2.47, 4.68, 10.79], [7.21, 10.31, 1.48], [0.29, 3.13, 8.59], [9.53, 8.26, 6.35], [7.53, 4.91, 9.74], [4.32, 10.76, 9.02], [1.04, 7.48, 3.73], [0.31, 0.76, 6.58]], "Ti": [[3.88, 3.31, 8.56], [9.28, 5.91, 1.93]], "Zr": [[9.06, 2.74, 0.85], [1.55, 1.35, 0.17], [10.45, 6.65, 9.68], [2.44, 10.44, 3.55], [4.51, 6.58, 9.14], [5.77, 8.84, 6.79], [2.41, 8.31, 6.52], [5.9, 2.2, 0.62], [8.85, 4.54, 6.35], [3.32, 8.23, 0.82], [7.57, 8.64, 9.31], [3.09, 2.64, 3.0], [6.66, 3.93, 3.65], [0.23, 9.81, 9.09], [9.61, 10.78, 3.59], [10.77, 8.92, 1.1], [10.47, 3.1, 3.84]]}}, "density": {"method": "The volume that VASP's r²SCAN+rVV10 gave after the learned potential's quench.", "known_error": "It was 4% from the measured density (root mean square) in 45 oxide glasses and dense films.", "g_per_cm3": 6.01}, "thermal_conductivity": {"method": "Calculated by the harmonic theory of Allen and Feldman, in r²SCAN+rVV10 without spin, by our plane-wave PAW DFT code. That relaxed the cell's atoms again at its volume, to 0.003 eV/Å, and found its force constants by perturbation theory, at 500 eV and Γ. They were interpolated to 4×4×4 wavevectors, with the long-ranged forces of the Born charges. A mode's diffusivity sums its couplings to the others by the heat flux, and we gave that sum's delta function a Gaussian's standard deviation of 1.1 meV, which is four spacings of the lower half of the modes. The modes have Bose–Einstein statistics, and the structure is frozen at every temperature. Anharmonicity, the long free paths of sound waves, any electrons' heat and a film's interfaces are left out.", "known_error": "It usually reads low, and it failed its check on films. For about 55 bulk oxide glasses at room temperature, it gave a median 0.8 of the measured value, and 0.65 to 1.1 for eight in ten. About a quarter of those were measured as diffusivities, which we multiplied by our own heat capacities. For 19 oxide and nitride films the median was 0.8 too, but that range was 0.5 to 1.6, and it predicted the changes between one laboratory's films no better than assuming none. In–Zn and In–Ga–Zn oxides read 0.45 to 0.75, and no oxide of Hf or Zr could be checked. Other temperatures are nearly unchecked, and the cold values can be much lower still, as Si₃N₄'s was at 100 K.", "at_300_k_w_per_m_k": 0.89, "along_x_y_and_z_at_300_k_w_per_m_k": [0.912, 0.872, 0.885], "by_temperature_w_per_m_k": {"100 K": 0.433, "150 K": 0.606, "200 K": 0.732, "250 K": 0.824, "300 K": 0.89, "400 K": 0.974, "500 K": 1.02, "600 K": 1.05}}, "dielectric_response": {"method": "Perturbation theory in r²SCAN+rVV10 by our DFT code, on a shifted 2×2×2 mesh, with the ions' part from the harmonic modes at Γ. One soft mode can dominate that part in a cell.", "known_error": "These weren't themselves checked against measurements. In 356 oxide cells both constants were a median 2% above those of a method in VASP, whose static constant erred by about 25% against measured oxides. That one was 1.6 to 1.8 times too high for five of nine films with much La or Zr, and only 0.4 to 0.6 of the four highest measured constants, those of Nb₂O₅, SrTa₂O₆, LaLuO₃ and a bismuth borate.", "electronic_dielectric_constant": 4.53, "static_dielectric_constant": 24.5, "mean_born_charges_e": {"Nb": 5.72, "O": -2.56, "Ta": 6.03, "Ti": 4.89, "Zr": 5.42}}, "run_times": ["r²SCAN+rVV10 relaxation, perturbation theory with a field and Allen–Feldman sums in our DFT code (99 atoms): 513 s on 16 vCPUs (AMD EPYC)."]}